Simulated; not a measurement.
{"formula": "InAlAs2", "space_group": "P-4m2", "property": "point defect", "of": {"defect": "As on In's site"}, "method": {"name": "HSE06 supercell at one k-point, with the atoms held where r²SCAN+rVV10 left them after a search in PBEsol, and corrected for its size", "program": "VASP 6.6.1, with our DFT code for the band gap and the permittivities, and pydefect 0.10.1 for the correction", "known_error": "This sort of defect wasn't checked systematically, but donors' levels deeper than 0.1 eV were 0.3 eV from measured ones on average, and anion vacancies' 0.5 eV."}, "notes": ["Charges from +2 to 0 were calculated, in a supercell of 48 atoms whose images lie 11.0 Å apart. There, at one mean-value k-point, away from Γ, VASP relaxed nine defect structures with PBEsol, and then, with r²SCAN+rVV10, the best at each charge that the defect held. A relaxation stops, often at its first step in the second functional, once it is predicted to gain under 4 meV more in the first or 8 meV in the second, and that gain is counted. One that runs out of steps may have up to 50 meV left. The size correction (after Kumagai and Oba) uses a static permittivity of 12.1 to 12.3 by axis.", "Only the nearest neighbours are listed, so longer bonds may be left out.", "The remaining notes are on the crystal's structure and ground state.", "The gap in r²SCAN+rVV10 is typically 20 to 30% too narrow, by our tests."], "caution": "Some of these results are doubtful; see the notes after them.", "structure": {"cell": {"a": 4.144, "c": 5.875}, "sites": [["In", "1a", 0, 0, 0], ["Al", "1c", 0.5, 0.5, 0.5], ["As", "2g", 0, 0.5, 0.2714]], "relaxed_in": "r²SCAN+rVV10", "starting_structure": "a calculated one, made by putting other elements into a structure from the Materials Project or the Crystallography Open Database and relaxing it with the learned potential PET-OMat"}, "values": {"host_band_gap_eV": 1.53, "stable_charges": [2, 1, 0], "further_charges_may_be_stable": true, "transition_levels": [{"charges": "+2/+1", "above_valence_band_eV": 0.44, "below_conduction_band_eV": 1.09}, {"charges": "+1/0", "above_valence_band_eV": 0.82, "below_conduction_band_eV": 0.7}]}, "ground_state": {"method": "r²SCAN+rVV10", "program": "our DFT code", "energy_above_hull_meV_per_atom": 12, "magnetic_order": "none"}, "notes_on_the_results": {"notes": ["VASP then ran HSE06 on three of the defect's structures and on the perfect cell, with the atoms held. Those are the states that were stable in r²SCAN or might become so, and the hybrid hasn't tested any other charge. The valence-band top is the perfect cell's highest level, moved by r²SCAN's step from its k-point to the true top, and the gap of 1.5 eV is HSE06's by our DFT code.", "As the Fermi level rises through the gap, the defect's charge goes from +2 to +1, then 0. (+2/+1) lies 0.44 eV above the valence-band top and 1.09 eV below the conduction-band bottom. (+1/0) lies 0.82 eV above the valence-band top and 0.70 eV below the conduction-band bottom. No negative state was found to be stable in the gap.", "Counting from the valence-band top, the study from r²SCAN+rVV10's energies, in the same gap, has (+2/+1) at 0.29 eV; (+1/0) at 0.71 eV.", "At a charge of +2, it has 4 As at 2.49 Å, where In had 4 As at 2.61 Å. At a charge of +1, with one unpaired electron and 79% of the atoms' spin on five As, it has 4 As at 2.54 Å, where In had 4 As at 2.61 Å. At a charge of 0, it has 4 As at 2.61 Å, where In had 4 As at 2.61 Å.", "No run was made at a negative charge, since the search stops where PBEsol shows no level of the defect's own for more electrons, so such a state isn't ruled out.", "The remaining notes are on the crystal's structure and ground state.", "Another structure of this formula, one from Alexandria in space group I-42d, lies 12 meV per atom below the crystal."]}, "run_times": {"this_property": ["Our DFT code, r²SCAN single point, 2 runs (4 atoms): 4 s (96 k-points) and 5 s (392 k-points) on 4 vCPUs (AMD EPYC).", "Our DFT code, r²SCAN single point with band energies, 3 runs (4 atoms): from 3 s (96 k-points, bands at 14 k-points) to 5 s (96 k-points, bands at 78 k-points) on 4 vCPUs (AMD EPYC), summing to 12 s.", "Our DFT code, HSE06 single point with band energies (4 atoms, 245 k-points, bands at 4 k-points): 38 s on 16 vCPUs (AMD EPYC).", "Our DFT code, r²SCAN DFPT Γ-point phonons, permittivity and Born charges with their ground state (4 atoms, 216 k-points, 1,000-point k-mesh for the density and further k-points of its own for the field's response): 79 s on 4 vCPUs (Intel Xeon 6975P-C).", "pydefect, finite-size charge corrections, 9 runs: 2 to 3 s each on 4 vCPUs (AMD EPYC), summing to 22 s.", "Its runs, timed or not, include those on the perfect crystal, and the semilocal search for the defect's structures."]}}